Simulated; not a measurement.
{"formula": "C5H8O3S2", "space_group": "P2_1/c", "property": "spin–orbit splittings at the band edges", "method": {"name": "r²SCAN with spin–orbit coupling", "program": "dft", "known_error": "In our tests on 11 semiconductors with no atom heavier than tellurium, r²SCAN's split-off energies were typically 5% under the measured ones (in Carrier and Wei, arXiv:cond-mat/0403409), while its gaps are usually too narrow, and its spin splittings have had only one test against measurement (Sakano et al., arXiv:1205.3005)."}, "notes": ["The bands, and so the gap, were made self-consistent with spin–orbit coupling, with no atom moved.", "The crystal has an inversion, which with time reversal keeps every level twofold, so no band's spins are split.", "Coordinates of k are in the reciprocal axes of the conventional cell.", "The remaining notes are on the crystal's structure and ground state.", "In a crystal of molecules, the gap in r²SCAN+rVV10 was typically 35 to 45% narrower than by G₀W₀ in our tests."], "structure": {"cell": {"a": 4.641, "b": 14.476, "c": 11.655, "beta": 100.96}, "sites": [["C", "4e", 0.0268, 0.0822, 0.2105], ["C", "4e", 0.1746, 0.5046, 0.6808], ["C", "4e", 0.1918, 0.2116, 0.5007], ["C", "4e", 0.347, 0.1202, 0.5033], ["C", "4e", 0.3523, 0.6819, 0.3887], ["H", "4e", 0.0198, 0.562, 0.666], ["H", "4e", 0.0067, 0.2105, 0.4263], ["H", "4e", 0.0836, 0.5734, 0.2153], ["H", "4e", 0.1028, 0.2193, 0.5802], ["H", "4e", 0.1771, 0.1408, 0.2282], ["H", "4e", 0.2689, 0.005, 0.1028], ["H", "4e", 0.3505, 0.523, 0.7535], ["H", "4e", 0.3192, -0.0051, 0.5531], ["O", "4e", 0.1978, 0.6052, 0.3909], ["O", "4e", 0.2295, 0.0579, 0.5617], ["O", "4e", 0.4528, 0.6047, 0.0494], ["S", "4e", 0.3207, 0.7422, 0.7822], ["S", "4e", 0.4025, 0.1891, 0.9773]], "relaxed_in": "r²SCAN+rVV10", "starting_structure": "a measured one from the Crystallography Open Database"}, "values": {"r²SCAN_gap_without_the_coupling_eV": 3.19, "r²SCAN_gap_with_the_coupling_eV": 3.19, "valence_top_at": "near k = (0.1, 0, −0.33)", "conduction_bottom_at": "zone-boundary point k = (0.5, 0, 0)", "valence_spin_splitting_meV": 0, "valence_spin_splitting_coefficient_α_eV_Å": 0, "conduction_spin_splitting_meV": 0, "conduction_spin_splitting_coefficient_α_eV_Å": 0}, "ground_state": {"method": "r²SCAN+rVV10", "program": "dft", "energy_above_hull_meV_per_atom": 175, "magnetic_order": "none"}, "notes_on_the_results": {"notes": ["Without the coupling, neither edge is a threefold level that lies clear of the other bands, so no split-off energy is given.", "The remaining notes are on the crystal's structure and ground state.", "Its volume ends 6% smaller than in the measured structure from which it began. The calculation leaves out thermal and zero-point expansion."]}, "run_times": {"this_property": ["r²SCAN single point, 2 runs (72 atoms): 11 s (20 k-points) and 25 s (56 k-points) on 16 vCPUs (Intel Xeon).", "r²SCAN single point with band energies, 3 runs (72 atoms, 20 k-points): from 21 s (bands at 28 k-points) to 52 s (bands at 85 k-points) on 16 vCPUs (Intel Xeon), summing to 1.7 min.", "r²SCAN+SOC single point with band energies (72 atoms, 20 k-points, with a search for the band edges over many further k-points): 91 s on 16 vCPUs (Intel Xeon).", "Together these used 61 vCPU-minutes."]}}